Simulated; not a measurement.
{"formula": "Ga2GeTe", "space_group": "I-42d", "property": "spin–orbit splittings at the band edges", "method": {"name": "r²SCAN with spin–orbit coupling", "program": "dft", "known_error": "In our tests on 11 semiconductors with no atom heavier than tellurium, r²SCAN's split-off energies were typically 5% under the measured ones (in Carrier and Wei, arXiv:cond-mat/0403409), while its gaps are usually too narrow, and its spin splittings have had only one test against measurement (Sakano et al., arXiv:1205.3005)."}, "notes": ["The bands, and so the gap, were made self-consistent with spin–orbit coupling, with no atom moved.", "The remaining notes are on the crystal's structure and ground state.", "Without spin–orbit coupling, a narrow gap in r²SCAN+rVV10 of a compound of Sb, Te, Hg or Tl can be too wide as well as too narrow.", "With spin–orbit coupling a gap in r²SCAN+rVV10 is usually too narrow, so it needn't be nearer the real one than the gap without."], "structure": {"cell": {"a": 5.934, "c": 11.883}, "sites": [["Ga", "8d", 0.2056, 0.25, 0.125], ["Ge", "4a", 0, 0, 0], ["Te", "4b", 0, 0, 0.5]], "relaxed_in": "r²SCAN+rVV10", "starting_structure": "a calculated one from the Alexandria database"}, "values": {"r²SCAN_gap_without_the_coupling_eV": 0.78, "r²SCAN_gap_with_the_coupling_eV": 0.61, "valence_top_at": "Γ", "conduction_bottom_at": "Γ", "valence_split_off_energy_eV": 0.52, "valence_spin_splitting_meV": 0, "valence_spin_splitting_coefficient_α_eV_Å": 0.08, "conduction_spin_splitting_meV": 0, "conduction_spin_splitting_coefficient_α_eV_Å": 0.09}, "ground_state": {"method": "r²SCAN+rVV10", "program": "dft", "energy_above_hull_meV_per_atom": 0, "magnetic_order": "none"}, "notes_on_the_results": {"notes": ["Without the coupling, the valence edge at Γ has three levels within 95 meV. With it, the second pair of levels there lies 65 meV lower than the first, and the third 556 meV lower. That fits one threefold level which the crystal field has split, with a split-off energy of 518 meV, though the levels' orbitals weren't examined.", "Without the coupling, the conduction edge isn't a threefold level that lies clear of the other bands, so it gets no split-off energy.", "Spins at the valence edge: the band's two branches lie within 1 meV of each other. Near Γ they part by 2αk, with a linear coefficient α of 0.08 eV Å across [0 0 1] and next to nothing along it. The two branches carry next to no spin.", "Spins at the conduction edge: the band's two branches lie within 1 meV of each other. Near Γ they part by 2αk, with a linear coefficient α of 0.09 eV Å across [0 0 1] and next to nothing along it. The spins turn the opposite way to k as k goes round the point, in Dresselhaus's pattern. Their component along any one axis makes up at most 50% of their squared length, with each direction of k weighted by its splitting squared."]}, "run_times": {"this_property": ["r²SCAN single point, 2 runs (8 atoms): 5 s (75 k-points) and 12 s (200 k-points) on 4 vCPUs (AMD EPYC).", "r²SCAN single point with band energies, 2 runs (8 atoms, 147 k-points): 10 s (bands at 3 k-points) and 26 s (bands at 70 k-points) on 4 vCPUs (AMD EPYC).", "r²SCAN+SOC single point with band energies (8 atoms, 75 k-points, with a search for the band edges): 57 s on 16 vCPUs (AMD EPYC).", "Together these used 19 vCPU-minutes."]}}